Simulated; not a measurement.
{"formula": "Mg2VAu8", "space_group": "C2/m", "property": "Bader charges", "method": {"name": "r²SCAN, with Bader's analysis of the density", "program": "our DFT code", "known_error": "In our tests on over 100 crystals, our DFT code's and VASP's mean charges of an element differed by 0.01 e in the median, and by about 0.3 e at most, in perchlorates, where our DFT code's match a calculation with all the electrons."}, "notes": ["Sites are numbered by element in the order of the structure's list, and are given only where an element's atoms differ by 0.05 e or more.", "A Bader charge is not an oxidation state: in a salt it's usually smaller, and in an alloy it also counts how the atoms share the space.", "Our own script averages the atoms' charges, and gives any maximum of the density on a bond between two like atoms of a non-metal or metalloid to those atoms.", "Electrons between the atoms, as in an electride, count as an atom's unless the density has a maximum there.", "The values leave out spin–orbit coupling.", "The remaining notes are on the crystal's structure and ground state.", "r²SCAN can give a metal moments that are too large, or that the real one lacks, and can choose the wrong order."], "structure": {"cell": {"a": 14.654, "b": 4.11, "c": 6.552, "beta": 106.55}, "sites": [["Mg", "4i", 0.2784, 0, 0.3461], ["V", "2a", 0, 0, 0], ["Au", "4i", 0.0988, 0, 0.4482], ["Au", "4i", 0.177, 0, 0.9065], ["Au", "4i", 0.3582, 0, 0.8094], ["Au", "4i", 0.4592, 0, 0.2678]], "relaxed_in": "r²SCAN", "starting_structure": "a calculated one from the Alexandria database"}, "values": {"mean_charges_e": {"Mg": 1.64, "V": 1.26, "Au": -0.57}, "charges_of_unlike_sites_e": {"Au1": -0.66, "Au2": -0.56, "Au3": -0.65, "Au4": -0.39}, "mean_basin_volumes_Å3": {"Mg": 5.5, "V": 10.9, "Au": 20.9}}, "ground_state": {"method": "r²SCAN", "program": "our DFT code", "energy_above_hull_meV_per_atom": 48, "magnetic_order": "antiferromagnetic"}, "run_times": {"this_property": ["Our DFT code, r²SCAN single point with Bader charges, with its SCF unconverged (22 atoms, 240 k-points, spin-polarised): 4.1 min on 16 vCPUs (AMD EPYC).", "Our DFT code, r²SCAN single point with Bader charges (22 atoms, 240 k-points, spin-polarised): 9.4 min on 32 vCPUs (Intel Xeon).", "Together these used 6.1 vCPU-hours."]}}